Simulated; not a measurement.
{"film": "amorphous In–Zn oxide (In:Zn = 1:1)", "defect": "one H in an oxygen vacancy", "series": "Single H atoms in oxygen vacancies in amorphous In–Zn oxide (In:Zn = 1:1), from site to site", "method": "Plane-wave PAW DFT in our DFT code, at the one k-point (¼, ¼, ¼) and at the film's own fixed lattice. r²SCAN found the structures, with the middle of a smooth cutoff at 330 eV in the searches and then at 540 eV. HSE06, DD-PBE0 and HISS are single points at those structures, at 510 eV. DD-PBE0 has 1/ε∞ = 0.248 of exact exchange, by the film's calculated ε∞, and HISS is a double range-separated hybrid. An even number of electrons was relaxed without spin, and then tested for a lower magnetic state in r²SCAN, but in the hybrids only at saddles with a narrow gap. \"HSE06, relaxed\" is no single point, but has each structure converged again in HSE06. At each charge DFT relaxed starting structures about the site, and for a full shell that stayed there a learned potential proposed more. The lowest form at the site was taken, which needn't be the lowest in the cell. Where hops were searched, it then settled, step by step, into any lower minimum that it reaches with its electrons kept, either over less than 0.2 eV or, if that minimum is no hop away, by a way no higher than its lowest hop. Values are for the settled form unless they say otherwise. Only forms with the H on metal were searched, and a hydroxyl beside trapped electrons may lie lower. Further electrons count as the defect's if a metal within 4.2 Å of the H has a good share of them, so their trap may be a new bond beside it. Some starts at −1 moved metals or an O by 1 to 3 Å to make room for one, and how fast such a form arises is unknown. The learned potential followed up only the first round of those starts, and only where that gave a new or lower form. A formation energy has the Fermi level at the conduction edge, counts O from ½O₂ and H from ½H₂ at rest, and has Kumagai and Oba's correction for a charge's images. A level (q/q′) is the Fermi level at which those charges tie. Levels are counted from the same method's conduction edge in the perfect cell, with its atoms at rest, so a negative one is in the gap and a positive one in the band. That edge is at Γ, from a 2×2×2 mesh. Electrons that spread over more than a quarter of the atoms are the band's, and give no value. Atoms' shares and charges, lengths and harmonic wavenumbers are r²SCAN's. A free energy adds the ideal gas and three modes for each atom that comes or goes, and no other change in the film's vibrations or edges. To see whether the glass itself had relaxed, each full shell's form was undone, with any missing O put back in the best of up to 25 holes. A form one hop away wasn't, and may include such a gain. It's the end of one of the lowest few hops, and others may end lower. In, Ga and Zn count as bonded to O within 2.65, 2.35 and 2.5 Å, and to H within 2.45, 2.2 and 2.25. A bond to O is broken or made if it passes that by 0.15 Å on both sides. Coordinates are in Å from the O, the vacant site, the H or the middle of two H.", "film's_making": "The film is modelled by 7 cubic, periodic and stoichiometric cells of 162 atoms, with no surface and no hydrogen of their own. A learned potential cooled each from a melt, at 10 K/ps from 1,900 to 700 K, at no pressure. 5 more of this film's cells were dropped for beginning to crystallise. r²SCAN relaxed the cells to zero pressure, though a cube keeps a shear stress of about 1 GPa, and aged them: it put a vacancy (neutral, and +2) or a proton at each O, or a hydride beside each metal atom, relaxed, undid that and relaxed again, and kept any form that was over 0.04 eV lower with no O–O or metal–metal bond. A wider search can still find lower ones. A sputtered or ALD film isn't made so, and its structure may differ.", "known_errors": "At 34 sites r²SCAN's search was repeated with twice the effort and another seed. Of their 60 forms, 49 kept their energy within 0.05 eV. Seven came out lower, by up to 0.4 eV (about 30% of r²SCAN's gap), and four higher, by up to 0.75. Forms in five compositions were relaxed again in cells eight times as large, in r²SCAN at the lower cutoff and with no new search. Some bare vacancies then gave their electrons to the band, and fell by 0.4 to 1.5 eV (30% of r²SCAN's gap or more), so the small cell can hold forms that a film wouldn't. They were all three neutral ones whose filled level lay within 0.3 eV of the conduction edge, three of 13 from there to 0.7, and seven of nine at +1 within 0.6, but none of 13 deeper forms. With electrons kept at the defect, 39 levels moved by 0.05 eV (root mean square; 4% of that gap), and 81 formation energies by 0.06, but 20 others, in which more than five atoms move over 0.5 Å, by 0.18 (15%). At the same structures, 16 r²SCAN levels differed in VASP by 0.04 eV, and 40 formation energies by 0.07 (root mean squares; 3 and 5% of the gap). From each method's conduction edge, 29 levels lay on average 0.57 eV higher in r²SCAN than in the RPA with G₀W₀'s edge, and 0.40 higher in HSE06 (19 and 14% of G₀W₀'s gap). DD-PBE0's and HISS's differed from the RPA's by 2 and 5% of it (root mean squares), though their gaps are 17% wider. Those tests were made before starts that rearrange the film were added at −1. With about twice the starts, that form's energy then stayed within 0.05 eV at 11 of 16 sites, fell at two, by up to 0.7 eV (about half of r²SCAN's gap), and rose at three, by up to 0.5. In cells eight times as large, 20 forms with two electrons trapped beside one H were relaxed again too. Five of the nine whose filled level lay over r²SCAN's conduction edge or within 0.3 eV of it gave them to the band, but none of 11 deeper ones. With their electrons kept, their levels moved by 0.05 eV (root mean square; 3% of r²SCAN's gap). ", "lab_check": "We found no measured thermodynamic level or formation energy of this defect in an amorphous film, so those and their trends with composition are unchecked. In crystalline ZnO, r²SCAN makes H on an O site a shallow donor, as is observed. Five of hydrogen's harmonic wavenumbers in crystalline ZnO and In₂O₃ were 5.3% from measured ones in r²SCAN (root mean square, with the stretches' anharmonicity taken out), which just misses our bar of 5%. This defect's two were 8% low and 5% high. HSE06's gap of amorphous InGaZnO₄ is 21% under measured ones, and DD-PBE0's and HISS's are 8 to 9% over.", "cell": {"atoms": "In36 Zn36 O90", "side_Å": 12.82, "film's_density_g/cm³": 6.32}, "site": "cell 1, site 87 (In2Zn), an O that was chosen at random, apart from its cell's others", "that_O_in_the_perfect_film": {"its_metals_(and_how_many_O_each_has)": "Zn at 1.91 Å (4 O), In at 1.99 Å (5 O), In at 2.05 Å (6 O)", "Bader_charge_e": -1.27, "electron's_potential_energy_over_the_mean_at_O_eV": 0.58, "atoms_within_3.5_Å_xyz": "O 0.00 0.00 0.00; Zn -0.41 1.86 0.08; In 1.19 -1.29 0.94; In -1.66 -0.66 -1.00; O -0.29 -1.22 -2.52; O -1.80 1.71 -1.39; O -1.67 -2.43 0.57; O -1.21 2.10 1.82; O 1.35 2.75 0.08; O 0.68 -0.56 2.98; O 2.89 -0.11 1.32; Zn 2.91 1.68 0.57; O 2.39 -2.36 -0.60; O -3.43 0.11 0.17; Zn 0.88 0.08 -3.33"}, "cell's_gap_eV": {"r²SCAN": 1.0, "HSE06": 2.09, "DD-PBE0": 2.76, "HISS": 2.97, "HSE06, relaxed": 2.17}, "calculated_static_permittivity_in_the_correction": 14.6, "charges": [{"charge": "+1", "starting_structures": "25", "hydrogen_is": "H on metal", "hydrogen": [{"nearest_O_Å": 2.739, "its_metals": "In at 1.86 Å (4 O), Zn at 1.90 Å (3 O), In at 2.17 Å (5 O)", "Bader_charge_e": -0.46}], "from_the_chosen_site_Å": 0.06, "film's_change": {"furthest_move": "O by 0.15 Å"}, "atoms_within_3.5_Å_xyz": "H 0.00 0.00 0.00; In 1.08 -1.26 0.83; Zn -0.47 1.84 0.02; In -1.77 -0.65 -1.08; O -0.30 -1.18 -2.45; O -1.77 1.62 -1.44; O -1.63 -2.31 0.49; O -1.25 2.02 1.74; O 1.28 2.67 0.02; O 0.60 -0.53 2.85; O 2.80 -0.12 1.24; O 2.28 -2.31 -0.66; Zn 2.91 1.69 0.53; O -3.44 0.11 0.11", "H's_wavenumbers_cm⁻¹": [1378, 872, 603], "formation_energy_eV": {"r²SCAN": 2.39, "HSE06": 2.46, "DD-PBE0": 2.77, "HISS": 3.17, "HSE06, relaxed": 2.5}, "of_which_the_images'_correction_in_r²SCAN_eV": 0.11, "a_lower_form_one_hop_away": {"hop": "from H on metal to a hydroxyl", "barrier_in_r²SCAN_eV": 1.06, "formation_energy_eV": {"r²SCAN": 2.11, "HSE06": 2.01, "DD-PBE0": 2.32, "HISS": 2.83, "HSE06, relaxed": 2.05}}, "to_add_for_a_free_energy_eV": {"for its O, against 0.2 bar of O₂": {"100 °C": -0.39}, "for its H, against 0.05 bar of H₂": {"100 °C": 0.29}, "note": "Those two gases can't be in equilibrium together. In H₂, water sets a far lower potential for O, which wasn't calculated."}}, {"charge": "0", "starting_structures": "7, of which 6 gave electrons to the conduction band", "hydrogen_is": "H on metal", "hydrogen": [{"nearest_O_Å": 2.799, "its_metals": "Zn at 1.76 Å (3 O), In at 1.89 Å (5 O)", "Bader_charge_e": -0.46}], "trapped_electrons": {"of_the_highest_filled_level": "Zn with 3 O has 27% (and gains 0.36 e), In with 5 O has 9% (and gains 0.16 e)", "closest_of_those_metals": "Zn–In at 3.27 Å, against 3.24 in the perfect film"}, "from_the_chosen_site_Å": 0.05, "film's_change": {"furthest_move": "O by 2.73 Å", "move_over_0.5_Å": "5 O, 1 In and 1 Zn", "bonds_broken": "5 In–O and 4 Zn–O", "bonds_made": "3 In–O and 3 Zn–O"}, "trapped_electrons'_Kohn–Sham_level_eV": {"r²SCAN": -0.02, "HSE06": -0.43, "DD-PBE0": -1.06, "HISS": -0.87, "HSE06, relaxed": -0.47}, "formation_energy_eV": {"r²SCAN": 4.61, "HSE06": 4.53, "DD-PBE0": 4.54, "HISS": 4.97, "HSE06, relaxed": 4.53}}, {"charge": "−1", "starting_structures": "96, of which 78 gave electrons to the conduction band, 2 trapped their charge elsewhere in the film and 1 went to another place or bonding", "hydrogen_is": "H on metal", "hydrogen": [{"nearest_O_Å": 2.697, "its_metals": "In at 1.80 Å (4 O), In at 2.13 Å (5 O)", "Bader_charge_e": -0.42}], "trapped_electrons": {"of_the_highest_filled_level": "Zn with 2 O has 18% (and gains 0.51 e), In with 4 O has 16% (and gains 0.59 e)", "closest_of_those_metals": "Zn–In at 2.56 Å, against 3.32 in the perfect film"}, "from_the_chosen_site_Å": 0.08, "film's_change": {"furthest_move": "O by 1.13 Å", "move_over_0.5_Å": "3 O and 1 Zn", "bonds_broken": "1 In–O and 2 Zn–O", "bonds_made": "1 Zn–O"}, "atoms_within_3.5_Å_xyz": "H 0.00 0.00 0.00; In 1.13 -1.14 0.81; In -1.74 -0.60 -1.07; Zn -0.51 2.62 -0.03; O -0.20 -1.27 -2.37; O -1.63 -2.28 0.53; O -1.14 2.16 1.71; O 0.71 -0.42 2.88; O 2.89 -0.06 1.27; O 1.46 2.83 0.05; O -2.25 1.12 -2.17; O 2.36 -2.25 -0.64; O -3.39 0.18 0.22; Zn 0.81 0.09 -3.35; Zn 2.97 1.73 0.52", "H's_wavenumbers_cm⁻¹": [1444, 792, 598], "trapped_electrons'_Kohn–Sham_level_eV": {"r²SCAN": -0.05, "HSE06": -0.61, "DD-PBE0": -1.25, "HISS": -1.12, "HSE06, relaxed": -0.73}, "formation_energy_eV": {"r²SCAN": 4.31, "HSE06": 3.96, "DD-PBE0": 3.67, "HISS": 4.03, "HSE06, relaxed": 3.9}, "of_which_the_images'_correction_in_r²SCAN_eV": 0.05, "to_add_for_a_free_energy_eV": {"for its O, against 0.2 bar of O₂": {"100 °C": -0.39}, "for its H, against 0.05 bar of H₂": {"100 °C": 0.29}, "note": "Those two gases can't be in equilibrium together. In H₂, water sets a far lower potential for O, which wasn't calculated."}}], "level_(+1/−1)_from_the_conduction_edge_eV": {"r²SCAN": 0.96, "HSE06": 0.75, "DD-PBE0": 0.45, "HISS": 0.43, "HSE06, relaxed": 0.7}, "that_level_with_the_lower_forms_one_hop_away_eV": {"r²SCAN": 1.1, "HSE06": 0.97, "DD-PBE0": 0.67, "HISS": 0.6, "HSE06, relaxed": 0.93}, "stable_charge_at_the_conduction_edge,_before_any_hop": {"r²SCAN": "+1", "HSE06": "+1", "DD-PBE0": "+1", "HISS": "+1", "HSE06, relaxed": "+1"}, "those_methods_agree_on_it": true, "formation_energy_of_this_site's_vacancy_with_no_H,_before_any_settling_elsewhere,_by_charge_eV": {"+2": {"r²SCAN": 2.57, "HSE06": 2.89, "DD-PBE0": 3.5, "HISS": 4.11, "HSE06, relaxed": 2.97}, "0": {"r²SCAN": 2.95, "HSE06": 2.72, "DD-PBE0": 2.74, "HISS": 3.18, "HSE06, relaxed": 2.73}}, "energy_of_filling_it_from_H₂,_for_each_H,_with_electrons_at_the_conduction_edge_eV": {"from charge 0 to +1": {"r²SCAN": -0.56, "HSE06": -0.26, "DD-PBE0": 0.03, "HISS": -0.02, "HSE06, relaxed": -0.23}, "from charge +2 to +1": {"r²SCAN": -0.18, "HSE06": -0.43, "DD-PBE0": -0.73, "HISS": -0.95, "HSE06, relaxed": -0.47}}, "notes": ["At charge 0, in r²SCAN, HSE06 and relaxed HSE06, the highest filled level lies over the conduction edge or within 0.6 eV of it, so in a larger cell the band may take its electrons.", "At charge −1, in r²SCAN, the highest filled level lies over the conduction edge or within 0.3 eV of it, so in a larger cell the band may take its electrons."], "note_on_the_runs": "A run of rough relaxations has up to four, with the time of all and the steps of the longest.", "run_times": ["rough r²SCAN relaxations of a search, in our DFT code, 11 runs (162 atoms): 42 to 290 s each on 8 vCPUs (AMD EPYC, Intel Xeon).", "relaxations with a learned potential, and not DFT (162 atoms): 5 s on one shared H100.", "rough r²SCAN relaxations of a search, in our DFT code, 45 runs (162 atoms): 113 to 2,113 s each on 4 vCPUs (AMD EPYC, AMD EPYC 9755, Intel Xeon).", "r²SCAN relaxation and single point, in our DFT code, 4 runs (162 atoms): 145 to 216 s each on 8 vCPUs (AMD EPYC).", "single points in HSE06, DD-PBE0, HISS, with the search for lower states, in our DFT code, 3 runs (162 atoms): 42 to 77 s each on one H100.", "HSE06 relaxation and single point, in our DFT code, 3 runs (162 atoms): 22 to 38 s each on one H100.", "single points in HSE06, DD-PBE0, HISS, with the search for lower states, in our DFT code, 2 runs (162 atoms): 35 to 38 s each on one H200.", "HSE06 relaxation and single point, in our DFT code, 2 runs (162 atoms): 19 s each on one H200.", "r²SCAN force constants by finite differences, in our DFT code, 3 runs (162 atoms): 242 to 279 s each on 8 vCPUs (AMD EPYC, Intel Xeon).", "the molecule O₂ in each method, in our DFT code (2 atoms): 44 s on one H200.", "the molecule H₂ in each method, in our DFT code (2 atoms): 56 s on one H200.", "rough r²SCAN relaxations of a search, in our DFT code (162 atoms): 13 s on one H200.", "r²SCAN relaxation and single point, in our DFT code (162 atoms): 11 s on one H200.", "single points in r²SCAN, HSE06, DD-PBE0, HISS, with the search for lower states, in our DFT code (162 atoms): 113 s on one H200.", "single points in HSE06, with the search for lower states, in our DFT code (162 atoms): 45 s on one H200."]}